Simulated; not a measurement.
{"formula": "GaSe", "space_group": "P6_3/mmc", "property": "point defect", "of": {"defect": "interstitial H"}, "method": {"name": "HSE06 supercell at one k-point, with the atoms held where r²SCAN+rVV10 left them after a search in PBEsol, and corrected for its size", "program": "VASP 6.6.1, with our DFT code for the band gap and the permittivities, and pydefect 0.10.1 for the correction", "known_error": "Hydrogen's levels were 0.09 eV from measured ones on average in eight semiconductors."}, "notes": ["Charges from +1 to −1 were calculated, in a supercell of 56 atoms whose images lie 9.9 Å apart. There, at one mean-value k-point, away from Γ, VASP relaxed 13 defect structures with PBEsol, and then, with r²SCAN+rVV10, the best at each charge that the defect held. A relaxation stops, often at its first step in the second functional, once it is predicted to gain under 4 meV more in the first or 8 meV in the second, and that gain is counted. One that runs out of steps may have up to 50 meV left. The size correction (after Kumagai and Oba) uses a static permittivity of 6.0 to 10.3 by axis.", "Only the nearest neighbours are listed, so longer bonds may be left out.", "The remaining notes are on the crystal's structure and ground state.", "The gap in r²SCAN+rVV10 is typically 20 to 30% too narrow, by our tests."], "structure": {"cell": {"a": 3.754, "c": 16.115}, "sites": [["Ga", "4f", "1/3", "2/3", 0.1745], ["Se", "4f", "1/3", "2/3", 0.6027]], "relaxed_in": "r²SCAN+rVV10", "starting_structure": "a measured one from the Crystallography Open Database"}, "values": {"host_band_gap_eV": 1.88, "stable_charges": [1, -1], "transition_levels": [{"charges": "+1/-1", "above_valence_band_eV": 0.9, "below_conduction_band_eV": 0.98}]}, "ground_state": {"method": "r²SCAN+rVV10", "program": "our DFT code", "energy_above_hull_meV_per_atom": 0, "magnetic_order": "none"}, "notes_on_the_results": {"notes": ["VASP then ran HSE06 on three of the defect's structures and on the perfect cell, with the atoms held. Those are the states that were stable in r²SCAN or might become so, and the hybrid hasn't tested any other charge. The valence-band top is the perfect cell's highest level, moved by r²SCAN's step from its k-point to the true top, and the gap of 1.9 eV is HSE06's by our DFT code.", "As the Fermi level rises through the gap, the defect's charge goes from +1 to −1. (+1/−1) lies 0.90 eV above the valence-band top and 0.98 eV below the conduction-band bottom. It takes more than one electron at once (negative U), and there the charge 0 lies 0.40 eV higher.", "Counting from the valence-band top, the study from r²SCAN+rVV10's energies, in the same gap, has (+1/−1) at 0.78 eV.", "At a charge of +1, it has 2 Ga at 1.68 Å. At a charge of −1, it has 1 Ga at 1.78 Å."]}, "run_times": {"this_property": ["Our DFT code, r²SCAN single point, 2 runs (8 atoms): 7 s (72 k-points) and 7 s (300 k-points) on 4 vCPUs (AMD EPYC).", "Our DFT code, r²SCAN single point with band energies, 3 runs (8 atoms): from 6 s (72 k-points, bands at 8 k-points) to 11 s (72 k-points, bands at 56 k-points) on 4 vCPUs (AMD EPYC), summing to 23 s.", "Our DFT code, HSE06 single point with band energies (8 atoms, 98 k-points, bands at 3 k-points): 51 s on 16 vCPUs (AMD EPYC).", "Our DFT code, r²SCAN DFPT Γ-point phonons, permittivity and Born charges with their ground state (8 atoms, 128 k-points, 432-point k-mesh for the density and further k-points of its own for the field's response): 32 s on 16 vCPUs (AMD EPYC).", "pydefect, finite-size charge corrections, 15 runs: 2 to 3 s each on 4 vCPUs (AMD EPYC), summing to 38 s.", "Its runs, timed or not, include those on the perfect crystal, and the semilocal search for the defect's structures."]}}